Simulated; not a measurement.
{"formula": "Co2Pt", "space_group": "Cmcm", "property": "magnetic ground state among collinear orders", "method": {"name": "r²SCAN", "program": "dft", "known_error": "On metals of V to Ni other than oxides and halides in our tests, it told rightly whether a magnet has a net moment or is an antiferromagnet in 82 of 96, made strong magnets' net moments 14% too large on average, and gave moments to 13 of 22 that have no magnetic order. Its competing phases and elements may have used one too. Put on one zero, their energies agreed within 0.13 meV per atom in nine of ten, but about one magnetic run in fifty ended in another state."}, "notes": ["The moments are spins alone, and a site's is that within a sphere whose radius is about 0.4 of its atom's shortest bond.", "The values with spin–orbit coupling rest on a further run, with no atom moved and the spins started along c. All the others leave it out.", "Moments that are too large can reverse the polarisation's sign, as they do in iron.", "r²SCAN puts the magnetic metals Cr, Fe and Co too low in energy beside many of their compounds, so one that has been made can seem unstable, most of all where that element is among its competing phases.", "In our tests r²SCAN made most magnetic metals' net moments too large, a few by over half. A weak moment can be several times too large, and even a large one may not be real."], "caution": "Some of these results are doubtful; see the notes after them.", "values": {"magnetic_order": "ferromagnetic", "kind_of_order_is_decided_in_this_method": true, "net_moment_μB_per_formula_unit": 4.2, "magnetisation_T": 1.31, "site_moments_μB": {"Co": 2.07, "Pt": 0.38}, "spin_polarisation_at_fermi_level_percent": -49, "with_spin_orbit": {"sizes_of_spin_moments_μB": {"Co": 2.06, "Pt": 0.38}, "net_spin_moment_μB_per_formula_unit": 4.19}, "without_it_on_the_same_k_points": {"sizes_of_spin_moments_μB": {"Co": 2.06, "Pt": 0.38}, "net_spin_moment_μB_per_formula_unit": 4.21}, "list_of_orders": [{"order": "parallel spins", "energy_meV_per_magnetic_atom": 0}, {"order": "spins opposed in none of the Co–Co pairs at 2.51 Å, none at 2.53 Å and all at 2.82 Å", "energy_meV_per_magnetic_atom": 154}, {"order": "spins opposed in half of the Co–Co pairs at 2.51 Å, none at 2.53 Å and none at 2.82 Å", "energy_meV_per_magnetic_atom": 222}, {"order": "spins opposed in half of the Co–Co pairs at 2.51 Å, none at 2.53 Å and all at 2.82 Å", "energy_meV_per_magnetic_atom": 271}, {"order": "spins opposed in all of the Co–Co pairs at 2.51 Å, all at 2.53 Å and all at 2.82 Å", "energy_meV_per_magnetic_atom": 334}]}, "structure": {"cell": {"a": 7.995, "b": 4.482, "c": 4.162}, "sites": [["Co", "8g", 0.1761, 0.1665, 0.25], ["Pt", "4c", 0, 0.6843, 0.25]], "relaxed_in": "r²SCAN", "starting_structure": "a calculated one from the Alexandria database"}, "ground_state": {"method": "r²SCAN", "program": "dft", "energy_above_hull_meV_per_atom": 40}, "notes_on_the_results": {"notes": ["By their coarse meshes of k-points, the list's energies can be several meV off.", "The polarisation is averaged over about 0.1 eV, and is negative since it favours the minority spin.", "This is the lowest state found from 14 collinear starts. The list's distances and energies, per Co, are from rougher runs with fewer k-points, on the structure relaxed from parallel spins. With the two compared states relaxed and with the full k-points, the best other state lies 141 meV per Co higher. The list leaves out further states, from +327 up."]}}